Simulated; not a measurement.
{"formula": "Y4CuO7", "space_group": "C2/m", "property": "band gap", "method": {"name": "HSE06, without phonons or spin–orbit coupling", "program": "dft", "known_error": "In our tests on nine magnetic oxides of copper, HSE06's gap was always wider than the measured one, by 1.4 eV on average."}, "notes": ["Whether the gap is direct is judged in the zone of the magnetic cell, which is twice as large as the crystal's primitive cell and folds its bands.", "Excitations within a partly filled d shell can absorb light far below this gap.", "The remaining notes are on the crystal's structure and ground state.", "r²SCAN can choose the wrong magnetic order, or give one to a crystal that really has none."], "structure": {"cell": {"a": 12.511, "b": 3.842, "c": 8.905, "beta": 133.77}, "sites": [["Y", "4i", 0.2531, 0, 0.8446], ["Y", "4i", 0.4134, 0, 0.6044], ["Cu", "2a", 0, 0, 0], ["O", "2b", 0, 0.5, 0], ["O", "4i", 0.0899, 0, 0.8917], ["O", "4i", 0.2056, 0, 0.5575], ["O", "4i", 0.3664, 0, 0.3026]], "relaxed_in": "r²SCAN", "starting_structure": "a calculated one from the Alexandria database"}, "values": {"band_gap_eV": 3.63, "gap_type": "indirect, but nearly direct", "least_direct_gap_eV": 3.65, "sizes_of_the_largest_moments_within_atomic_spheres_μB": {"Cu": 0.65}}, "ground_state": {"method": "r²SCAN", "program": "dft", "energy_above_hull_meV_per_atom": 59, "band_gap_eV": 1.33, "magnetic_order": "antiferromagnetic"}, "run_times": {"this_property": ["HSE06 single point with band energies (24 atoms, 36 k-points, bands at 7 k-points, spin-polarised): 94 s on 16 vCPUs (AMD EPYC)."]}}